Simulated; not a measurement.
{"formula": "Ga4As3P", "space_group": "P-43m", "property": "point defect", "of": {"defect": "O on P's site"}, "method": {"name": "HSE06 supercell at one k-point, with the atoms held where r²SCAN left them after a search in PBEsol, and corrected for its size", "program": "VASP 6.6.1, with our DFT code for the band gap and the permittivities, and pydefect 0.10.1 for the correction", "known_error": "Twenty donors' levels were 0.13 eV from measured ones on average, but the eight deeper than 0.1 eV were 0.3 off and the worst 1.2."}, "notes": ["Only the nearest neighbours are listed, so longer bonds may be left out.", "The remaining notes are on the crystal's structure and ground state.", "The gap in r²SCAN is typically 20 to 30% too narrow, by our tests."], "structure": {"cell": {"a": 5.611}, "sites": [["Ga", "4e", 0.2457, 0.2457, 0.2457], ["As", "3c", 0, 0.5, 0.5], ["P", "1a", 0, 0, 0]], "relaxed_in": "r²SCAN", "starting_structure": "an ordered model of a disordered alloy, made by putting other elements into a structure from the Materials Project or the Crystallography Open Database and relaxing it with the learned potential PET-OMat"}, "values": {"host_band_gap_eV": 1.67, "stable_charges": [1, -1], "transition_levels": [{"charges": "+1/-1", "above_valence_band_eV": 1.15, "below_conduction_band_eV": 0.52}]}, "ground_state": {"method": "r²SCAN", "program": "our DFT code", "energy_above_hull_meV_per_atom": 5, "magnetic_order": "none"}, "notes_on_the_results": {"notes": ["Charges from +1 to −3 were calculated, in a supercell of 48 atoms whose images lie 9.7 Å apart. There, at one mean-value k-point, away from Γ, VASP relaxed 16 defect structures with PBEsol, and then, with r²SCAN, the best at each charge that the defect held. A relaxation stops, often at its first step in the second functional, once it is predicted to gain under 4 meV more in the first or 8 meV in the second, and that gain is counted. One that runs out of steps may have up to 50 meV left. The size correction (after Kumagai and Oba) uses a static permittivity of 12.9.", "VASP then ran HSE06 on four of the defect's structures and on the perfect cell, with the atoms held. Those are the states that were stable in r²SCAN or might become so, and the hybrid hasn't tested any other charge. The valence-band top is the perfect cell's highest level, moved by r²SCAN's step from its k-point to the true top, and the gap of 1.7 eV is HSE06's by our DFT code.", "As the Fermi level rises through the gap, the defect's charge goes from +1 to −1. (+1/−1) lies 1.15 eV above the valence-band top and 0.52 eV below the conduction-band bottom. It takes more than one electron at once (negative U), and there the charge 0 lies 0.22 eV higher.", "Counting from the valence-band top, the study from r²SCAN's energies, in the same gap, has (+1/−1) at 1.02 eV.", "At a charge of +1, it has 3 Ga at 2.03 Å, where P had 4 Ga at 2.39 Å, and lies 0.4 Å off the site. At a charge of −1, it has 3 Ga at 1.95 to 2.04 Å, where P had 4 Ga at 2.39 Å, and lies 0.8 Å off the site, and one Ga atom has moved 1.0 Å towards the defect's site."]}, "run_times": {"this_property": ["Our DFT code, r²SCAN single point (8 atoms, 54 k-points): 6 s on 4 vCPUs (AMD EPYC).", "Our DFT code, HSE06 single point with band energies (8 atoms, 5×5×5 k-mesh, bands at 2 k-points): 35 s on 16 vCPUs (AMD EPYC).", "Our DFT code, r²SCAN single point with band energies (8 atoms, 5×5×5 k-mesh, bands at 4 k-points): 7 s on 4 vCPUs (AMD EPYC).", "Our DFT code, r²SCAN DFPT Γ-point phonons, permittivity and Born charges with their ground state (8 atoms, 128 k-points, 432-point k-mesh for the density and further k-points of its own for the field's response): 66 s on 16 vCPUs (AMD EPYC).", "pydefect, finite-size charge corrections, 20 runs: 2 to 4 s each on 4 vCPUs, summing to 43 s.", "Its runs, timed or not, include those on the perfect crystal, and the semilocal search for the defect's structures."]}}